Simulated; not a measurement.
{"formula": "RbRa2BiO5", "space_group": "Immm", "property": "electric field gradients and quadrupole couplings", "method": {"name": "r²SCAN", "program": "dft", "known_error": "In our tests on 74 crystals, 83 quadrupole couplings of various elements lay typically 10% from the measured ones, and within 25% four times in five, though small ones can be far off."}, "notes": ["The gradients are for atoms at rest. Vzz is the tensor's principal value of largest size. A coupling is the size of eQVzz/h, for the isotope's tabulated quadrupole moment Q (Stone, IAEA, INDC(NDS)-0833, 2021, and for Bi arXiv:2503.19488). A site's number counts its element's sites in the structure's order. The gradients are calculated with harder PAW data than usual, which can change the gradients at elements other than Bi by about a tenth.", "Spin–orbit coupling is left out, which can move the gradients at and beside Bi. In our tests it moved some heavy elements' by next to nothing, and Bi's in Bi₂Se₃ by over half.", "The remaining notes are on the crystal's structure and ground state.", "Nearly all the compounds of Ra from which the hull is built are copies of like elements' compounds, so a missing competing phase is likelier than usual.", "The gap in r²SCAN is typically 20 to 30% too narrow, by our tests."], "values": {"sites": {"Rb": {"Vzz_1e21_V_per_m2": 8.18, "asymmetry": 0.16, "isotope": "87Rb", "quadrupole_coupling_size_MHz": 26.4, "highest_NQR_line_MHz": 13.3}, "Ra": {"Vzz_1e21_V_per_m2": -21.9, "asymmetry": 0.68}, "Bi": {"Vzz_1e21_V_per_m2": 32.3, "asymmetry": 0.47, "Vzz_axis": "along a (towards a neighbouring O)", "isotope": "209Bi", "quadrupole_coupling_size_MHz": 330, "highest_NQR_line_MHz": 54.0}, "O1": {"Vzz_1e21_V_per_m2": 13.0, "asymmetry": 0.02, "isotope": "17O", "quadrupole_coupling_size_MHz": 8.03, "highest_NQR_line_MHz": 2.41}, "O2": {"Vzz_1e21_V_per_m2": 10.3, "asymmetry": 0.09, "isotope": "17O", "quadrupole_coupling_size_MHz": 6.39, "highest_NQR_line_MHz": 1.91}}}, "structure": {"cell": {"a": 4.338, "b": 6.681, "c": 12.476}, "sites": [["Rb", "2a", 0, 0, 0], ["Ra", "4j", 0.5, 0, 0.2758], ["Bi", "2c", 0.5, 0.5, 0], ["O", "2d", 0.5, 0, 0.5], ["O", "8l", 0, 0.2147, 0.375]], "relaxed_in": "r²SCAN", "starting_structure": "a guess, made by putting other elements into another crystal's structure, with its cell estimated from like compounds, by learned potentials and a fit to DFT's volumes"}, "ground_state": {"method": "r²SCAN", "program": "dft", "energy_above_hull_meV_per_atom": 0, "magnetic_order": "none"}, "notes_on_the_results": {"notes": ["By Löwdin's projections, Bi's p orbital along the axis of Vzz holds 0.56 electrons, and the two across it 0.59 each on average. These counts move charge from anions to cations, so they compare only between sites with like neighbours, and to about 0.03 electron. In our tests an imbalance of under 0.2 electron followed the gradient poorly."]}, "run_times": {"this_property": ["r²SCAN single point with electric field gradients (9 atoms, 192 k-points, 800 eV cutoff): 47 s on 4 vCPUs (Intel Xeon).", "r²SCAN single point (9 atoms, 192 k-points): 27 s on 4 vCPUs (Intel Xeon).", "Together these used 4.9 vCPU-minutes."]}}